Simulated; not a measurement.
{"formula": "C8H17NO2", "space_group": "P2_1", "property": "Bader charges", "method": {"name": "r²SCAN+rVV10, with Bader's analysis of the density", "program": "our DFT code", "known_error": "In our tests on over 100 crystals, our DFT code's and VASP's mean charges of an element differed by 0.01 e in the median, and by about 0.3 e at most, in perchlorates, where our DFT code's match a calculation with all the electrons."}, "notes": ["Sites are numbered by element in the order of the structure's list, and are given only where an element's atoms differ by 0.05 e or more.", "A Bader charge is not an oxidation state: in a salt it's usually smaller, and in an alloy it also counts how the atoms share the space.", "Our own script averages the atoms' charges, and gives any maximum of the density on a bond between two like atoms of a non-metal or metalloid to those atoms.", "The remaining notes are on the crystal's structure and ground state.", "In a crystal of molecules, the gap in r²SCAN+rVV10 was typically 35 to 45% narrower than by G₀W₀ in our tests."], "structure": {"cell": {"a": 5.371, "b": 9.571, "c": 8.259, "beta": 101.58}, "sites": [["C", "2a", 0.0151, 0, 0.2289], ["C", "2a", 0.0671, 0.7567, 0.1342], ["C", "2a", 0.1803, 0.8703, 0.2544], ["C", "2a", 0.3403, 0.8592, 0.7287], ["C", "2a", 0.3641, 0.9072, 0.5546], ["C", "2a", 0.3584, 0.4065, 0.4674], ["C", "2a", 0.4414, 0.9716, 0.8553], ["C", "2a", 0.4753, 0.7213, 0.7792], ["H", "2a", 0.0139, 0.0415, 0.1057], ["H", "2a", 0.0183, 0.8082, 0.453], ["H", "2a", 0.0674, 0.7906, 0.0081], ["H", "2a", 0.0795, 0.0824, 0.3186], ["H", "2a", 0.1299, 0.2374, 0.8563], ["H", "2a", 0.1726, 0.6593, 0.1588], ["H", "2a", 0.1791, 0.4721, 0.764], ["H", "2a", 0.1356, 0.8477, 0.7234], ["H", "2a", 0.2792, 0.7163, 0.433], ["H", "2a", 0.2884, 0.013, 0.5363], ["H", "2a", 0.3195, 0.2355, 0.2032], ["H", "2a", 0.3742, 0.8935, 0.2403], ["H", "2a", 0.3666, 0.0744, 0.8142], ["H", "2a", 0.3516, 0.476, 0.1244], ["H", "2a", 0.39, 0.9482, 0.9738], ["H", "2a", 0.4203, 0.6395, 0.687], ["H", "2a", 0.4328, 0.6849, 0.8961], ["O", "2a", 0.2287, 0.5132, 0.4218], ["O", "2a", 0.2817, 0.296, 0.5259], ["N", "2a", 0.2048, 0.8163, 0.4278]], "relaxed_in": "r²SCAN+rVV10", "starting_structure": "a measured one from the Crystallography Open Database"}, "values": {"mean_charges_e": {"C": 0.29, "H": 0.08, "O": -1.28, "N": -1.12}, "charges_of_unlike_sites_e": {"C1": -0.02, "C2": -0.03, "C3": 0.32, "C4": 0.06, "C5": 0.27, "C6": 1.74, "C7": -0.01, "C8": -0.03, "H1": 0.02, "H2": 0.53, "H3": 0.01, "H4": 0.04, "H5": 0.02, "H6": 0.05, "H7": 0.02, "H8": 0.02, "H9": 0.49, "H10": 0.08, "H11": 0.01, "H12": 0.03, "H13": 0.02, "H14": 0.01, "H15": -0.01, "H16": 0.02, "H17": 0.0}, "mean_basin_volumes_Å3": {"C": 7.8, "H": 5.9, "O": 17.2, "N": 10.0}}, "ground_state": {"method": "r²SCAN+rVV10", "program": "our DFT code", "energy_above_hull_meV_per_atom": 71, "magnetic_order": "none"}, "run_times": {"this_property": ["Our DFT code, r²SCAN+rVV10 single point with Bader charges (56 atoms, 108 k-points): 27 s on 16 vCPUs (AMD EPYC)."]}}